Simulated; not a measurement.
{"formula": "Y3CuSnS7", "space_group": "P6_3", "property": "large polarons", "method": {"name": "r²SCAN, by Fröhlich's model and Feynman's solution of it, from the band masses, the Born charges and the vibrations at Γ", "program": "dft", "known_error": "In our tests on six simple semiconductors and halides, the electrons' coupling lay within 20% of the value that follows from measurements in five (listed by Devreese, arXiv:cond-mat/0004497) and was half of it in CuCl (whose measured phonon we took from memory), and holes, edges of d or f bands and compounds of Pb, Bi or Po weren't tested."}, "notes": ["Spin–orbit coupling is left out. Where an edge is made of the levels of Sn, other than s levels, it can change that carrier's mass severalfold, and the other values change with the mass.", "Masses are in electron masses, at the polar phonons' energy from each band edge, and α is the Fröhlich coupling. The model leaves out short-range forces, which can trap a carrier whatever its α.", "Here k is in the reciprocal vectors of the cell that is given.", "The remaining notes are on the crystal's structure and ground state.", "r²SCAN puts Cu's and Ag's filled d levels too high, so such a compound's gap is typically 0.6 to 1.1 eV too narrow, and can close."], "structure": {"cell": {"a": 9.736, "c": 6.259}, "sites": [["Y", "6c", 0.1526, 0.3602, 0], ["Cu", "2a", 0, 0, 0.3847], ["Sn", "2b", "1/3", "2/3", 0.5648], ["S", "2b", "1/3", "2/3", 0.184], ["S", "6c", 0.0831, 0.5612, 0.7449], ["S", "6c", 0.1161, 0.2607, 0.4173]], "relaxed_in": "r²SCAN", "starting_structure": "a calculated one from the Materials Project"}, "values": {"electron_frohlich_coupling": 1.39, "electron_polaron_binding_meV": 49, "electron_polaron_mass_m_e": 0.96, "hole_frohlich_coupling": 1.59, "hole_polaron_binding_meV": 56, "hole_polaron_mass_m_e": 1.4, "mean_longitudinal_polar_phonon_meV": 35}, "ground_state": {"method": "r²SCAN", "program": "dft", "energy_above_hull_meV_per_atom": 15, "magnetic_order": "none"}, "notes_on_the_results": {"notes": ["ε∞ is 7.07 and ε₀ is 15.4, and 1/ε∞ − 1/ε₀, as a mean over directions, is 0.0765. The longitudinal polar modes that screen most lie between 27 and 46 meV.", "Electrons, at a point near k = (0, 0, 0.36): the conductivity mass is 0.71, and α uses ⟨√m⟩² = 0.82. Summed over the polar modes, α is 1.39, and with a mean phonon of 35 meV the length √(ħ/2mω) is 11.5 Å. The polaron is bound by 49.3 meV, and its mass is 0.96. With the band's anisotropy, the coupling is taken to add to the polaron's mass as α = 1.65 would in a round band. By direction and band, the masses run from about 0.36 to 1.4 or more, so one mass stands for them only roughly.", "Holes, at a point near k = (0, 0, 0.33): the conductivity mass is 1.0, and α uses ⟨√m⟩² = 1.1. Summed over the polar modes, α is 1.59, and with a mean phonon of 35 meV the length √(ħ/2mω) is 10.1 Å. The polaron is bound by 56.4 meV, and its mass is 1.4."]}, "run_times": {"this_property": ["r²SCAN DFPT Γ-point phonons, permittivity and Born charges with their ground state (24 atoms, 45 k-points, further k-points of its own for the field's response): 2.2 min on 16 vCPUs (AMD EPYC).", "r²SCAN single point with band energies, 2 runs (24 atoms, 36 k-points): 28 s (bands at 63 k-points) and 33 s (bands at 64 k-points) on 16 vCPUs (AMD EPYC).", "r²SCAN single point with band energies (24 atoms, 36 k-points, bands at 1 k-point): 18 s on 4 vCPUs (AMD EPYC).", "Together these used 52 vCPU-minutes."]}}